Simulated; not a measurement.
{"molecule": "Ge(NMe2)3", "what": "The cross section and rate for the ionisation of tris(dimethylamido)germanium by electrons, with its polarisability, in the gas", "formula": "C6H18GeN3", "ligands": {"NMe2": "dimethylamido"}, "about": "Each species is calculated as one molecule in vacuum, in its lowest form found. Molecules are chosen to fill series, and some have never been made.", "series": ["The ions of M(NMe2)3, in the gas", "The ions of Ge(NMe2)2X, in the gas", "The ions of GeX3, in the gas", "The ions of GeH₃₋ₙ(NMe2)ₙ, in the gas", "The ions of GeMe₃₋ₙ(NMe2)ₙ, in the gas", "The ions of GeCl₃₋ₙ(NMe2)ₙ, in the gas", "The ions of Ge(NMe2)ₙ, in the gas"], "method": {"structure": "The lowest form found of the neutral, a doublet, from starts that the learned potential OrbMol-v2 proposed. It was relaxed in ωB97X-D3(BJ), in PySCF.", "cross_section": "The binary-encounter-Bethe (BEB) model of Kim and Rudd (Phys. Rev. A 50, 3954), a formula with no fitted constant, on the binding and kinetic energies of Hartree–Fock orbitals from PySCF 2.15.1. Those are in def2-TZVP. The level with the largest share (96%) of the orbital that ωB97X-D3(BJ)'s ion lacks is moved to ωB97M-V's vertical ionisation energy, as is any that lies above that, and the others keep Hartree–Fock's energies, which are often too deep. The rates depend strongly on those levels, so they're rougher than the peak. It's the total over all the ions that a collision gives, but leaves out excitation followed by autoionisation. Orbitals of like energies are listed together. Atoms beyond Ne have that basis uncontracted, and SBKJC core potentials, after Huo and Kim (Chem. Phys. Lett. 319, 576). Ionisation from those cores is left out.", "on_G₀W₀'s_levels": "The same sum, on ωB97X-D3(BJ)'s orbitals in that basis, with their binding energies from PySCF's G₀W₀ (density-fitted, by analytic continuation), and with no level moved. Each estimates a band of the photoelectron spectrum, without spin–orbit coupling, though beyond about 20 eV a real band often breaks up into satellites. Levels that DFT puts deeper than 40 eV only keep DFT's energies, and are marked so. A level's make-up is Löwdin's, in the free atoms' orbitals. Each spin has levels of its own, which only roughly stand for the ion's multiplets.", "dipole_and_polarisability": "ωB97M-V without its VV10 term, in PySCF, with all electrons in x2c-TZVPPall and diffuse functions. The polarisability is the electronic part alone, from the dipole in small static fields."}, "checks_against_measurements": ["On 13 measured peak cross sections of main-group molecules (etchants, CO2 and halides of Si, Ga, Ge and Sn), BEB on Hartree–Fock's levels is off by a mean of 1.54 Å² (20.6%), and it misses the limits that were set beforehand (20% in values, 50% in their differences, and 85% of those with the right sign). Its mean signed error is -9.8%, and its largest is 3.71 Å². Its differences between related molecules are 38% off, and 10 of the 11 that are clearly not zero have the right sign. On those 13, BEB on G₀W₀'s levels is off by 22.7%, and misses the limits too. On 7 more (alcohols, oxides of nitrogen and C2H2), which are too few to judge, the two are off by 12.5% and 20.6%, or 16.1% and 19.5% with a rough value for SiMe4.", "The rates, and the cross sections away from the peak, aren't checked.", "On 240 measured photoelectron bands up to 20 eV, of 50 small closed-shell molecules with no metal (matched in order), G₀W₀ is off by a mean of 0.24 eV (1.6%) and at most 1.0 eV, which passes the limit of 3% that was set beforehand. On 58 measured first bands of closed shells, many with heavy atoms, G₀W₀ is off by a mean of 0.15 eV (1.3%) and at most 0.5 eV, which passes the limit of 3% that was set beforehand. Radicals' aren't checked.", "On 16 measured polarisabilities (of hydrides, halides, three metallocenes and OsO4), ωB97M-V is off by a mean of 0.31 Å³ (3.6%), which passes the limit of 6% that was set beforehand, as do its trends. It had no case like this one, so this counts as unchecked."], "vertical_ionisation_energy_eV": {"ωB97M-V": 6.48, "PBE0-D3(BJ)": 6.28, "r²SCAN-D4": 6.12, "B2GP-PLYP-D3(BJ)": 6.19}, "Hartree–Fock_orbitals_[binding_eV,kinetic_eV,electrons]": [[7.8, 34.5, 1, "moved to the ionisation energy"], [9.0, 40.3, 2], [9.7, 42.3, 2], [9.8, 36.6, 1], [11.0, 30.6, 1], [12.3, 38.4, 2], [12.6, 38.1, 2], [13.7, 33.4, 6], [14.5, 27.6, 7], [14.8, 25.9, 1], [16.0, 33.7, 6], [16.5, 27.7, 5], [17.0, 26.7, 3], [17.3, 27.6, 2], [18.7, 29.1, 1], [19.1, 29.2, 1], [22.3, 38.8, 4], [23.4, 32.8, 2], [25.6, 36.8, 6], [32.0, 46.3, 5], [32.7, 44.8, 1], [305.9, 436.0, 12], [422.7, 601.9, 6]], "BEB_cross_section_Å²": {"8 eV": 0.27, "10 eV": 0.8, "12 eV": 1.8, "15 eV": 3.88, "20 eV": 9.33, "30 eV": 17.8, "50 eV": 24.9, "70 eV": 26.5, "100 eV": 25.8, "200 eV": 20.4, "500 eV": 12.0, "1000 eV": 7.24}, "its_peak": {"eV": 74, "Å²": 26.5}, "BEB_rate_coefficient_for_Maxwellian_electrons_m³_per_s": {"kT = 2 eV": {"value": 1.1e-15, "with_the_methods'_highest_and_lowest_ionisation_energies": [1.1e-15, 1.3e-15]}, "kT = 3 eV": {"value": 6.7e-15, "with_the_methods'_highest_and_lowest_ionisation_energies": [6.7e-15, 7.2e-15]}, "kT = 5 eV": {"value": 3.7e-14, "with_the_methods'_highest_and_lowest_ionisation_energies": [3.7e-14, 3.8e-14]}, "kT = 10 eV": {"value": 1.8e-13, "with_the_methods'_highest_and_lowest_ionisation_energies": [1.8e-13, 1.9e-13]}}, "on_G₀W₀'s_levels": {"G₀W₀_levels_[binding_eV,kinetic_eV,electrons,make-up]": [[6.7, 36.4, 1, "47% N 2p, 22% Ge 4p"], [8.0, 41.9, 2, "72% N 2p"], [8.5, 43.3, 2, "72% N 2p"], [8.9, 35.1, 1, "51% N 2p"], [9.7, 31.2, 1, "36% N 2p, 31% Ge 4p"], [11.5, 39.3, 4, "42% N 2p, 25% C 2p"], [12.9, 33.7, 6, "53% C 2p, 34% H 1s"], [13.7, 28.0, 8, "56% C 2p, 36% H 1s"], [14.8, 34.1, 6, "50% C 2p, 26% N 2p"], [15.2, 28.3, 6, "51% C 2p, 24% H 1s"], [15.8, 27.8, 4, "45% C 2p, 25% N 2p"], [17.2, 30.7, 2, "31% C 2p, 28% N 2p"], [19.8, 40.0, 4, "32% H 1s, 24% C 2s"], [20.6, 32.3, 2, "23% C 2s, 22% H 1s"], [22.7, 38.0, 6, "47% C 2s, 31% H 1s"], [27.2, 47.1, 5, "44% N 2s, 25% C 2s"], [27.7, 45.0, 1, "45% N 2s, 23% C 2s"], [279.9, 435.5, 12, "99% C 1s", "DFT's"], [391.6, 601.4, 6, "100% N 1s", "DFT's"]], "BEB_cross_section_Å²": {"8 eV": 0.204, "10 eV": 1.24, "12 eV": 2.57, "15 eV": 5.44, "20 eV": 12.1, "30 eV": 21.6, "50 eV": 29.1, "70 eV": 30.5, "100 eV": 29.4, "200 eV": 23.0, "500 eV": 13.3, "1000 eV": 8.03}, "its_peak": {"eV": 70, "Å²": 30.5}, "BEB_rate_coefficient_for_Maxwellian_electrons_m³_per_s": {"kT = 2 eV": 1.5e-15, "kT = 3 eV": 9e-15, "kT = 5 eV": 4.8e-14, "kT = 10 eV": 2.3e-13}, "agreement": "Its first level, at 6.71 eV, is 3% above ωB97M-V's vertical ionisation energy. Its peak is 15% above that on Hartree–Fock's levels, and its rate at kT = 3 eV is 35% above theirs."}, "in_ωB97M-V": {"dipole_moment_D": 0.09, "mean_polarisability_Å³": 21.9}, "atoms_in_ωB97X-D3(BJ)_Å": "Ge 0.000 0.000 0.000; C 1.489 -2.329 -0.833; N 0.535 -1.303 -1.203; C 0.588 -0.946 -2.608; H 2.541 -2.031 -1.023; H 1.383 -2.573 0.233; H 1.299 -3.249 -1.417; H -0.140 -0.150 -2.832; H 0.332 -1.819 -3.238; H 1.587 -0.586 -2.926; C -0.428 -0.655 2.779; N 0.510 -0.603 1.676; C 1.879 -0.363 2.093; H -0.459 0.286 3.367; H -0.145 -1.466 3.476; H -1.438 -0.865 2.403; H 2.236 -1.189 2.737; H 2.546 -0.312 1.218; H 1.998 0.580 2.663; C -2.597 -0.667 -1.072; N -1.852 -0.015 -0.013; C -2.542 1.126 0.559; H -2.036 -1.535 -1.445; H -2.814 0.006 -1.927; H -3.568 -1.026 -0.683; H -1.926 1.597 1.341; H -3.492 0.807 1.028; H -2.786 1.905 -0.192", "run_times": ["ωB97X-D3(BJ) relaxations of a neutral species, with its vibrations, and its single points in four functionals and with spin–orbit coupling, and its ions at that structure, its Hartree–Fock orbitals and its dipole in small fields, in PySCF (28 atoms): 2,185 s on 16 vCPUs (AMD EPYC).", "ωB97X-D3(BJ) single points of a neutral and its cation, with the neutral's Hartree–Fock orbitals and G0W0 levels, in PySCF (28 atoms): 1,225 s on 16 vCPUs (AMD EPYC)."]}